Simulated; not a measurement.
{"formula": "RbPdAuCl6", "space_group": "Cm", "property": "orbital make-up of the electronic states", "method": {"name": "r²SCAN+rVV10, with Löwdin's projections of the states", "program": "our DFT code", "known_error": "In our tests on 61 crystals, our DFT code and VASP agreed within 0.05 eV on a centre and 1 point on a share nine times in ten, but another choice of orbitals often changes a share by 10 to 60% of itself, and typically moves a centre by 0.1 eV, or by 0.3 for an early metal's d and 0.7 for a metal's p."}, "notes": ["Our DFT code projects the states on free atoms' orbitals, made orthogonal by Löwdin's method, and our own script averages over energy, so counts and shares are approximate.", "A shell's centre is the mean energy of the middle 80% of its filled states, over all its element's atoms, and its marks are the means around their 10% and 90% points. Its count includes its share of the bonds, so a formally empty shell has one too.", "Energies are from the valence-band top, and states are counted down to −12 eV, or −17 for Rb 4p and Cl 3p. A shell may have gaps between its marks, so its centre is a mean and needn't be a level. Weight in a distant band can pull a mark far out, and the centre too.", "The shares of the highest filled and the lowest empty state are means over any states that are degenerate with them. Those within 0.3 eV can differ, since a flatter band nearby can outweigh that state.", "The rest of the states lies in shells that aren't named, such as most elements' outer s, or in no orbital, as between the atoms. Most metals' empty p shells aren't projected on, so their neighbours' counts and shares take in part of that weight.", "These states are calculated without spin–orbit coupling, which would split Au 5d and Rb 4p."], "caution": "The crystal's structure or ground state is in some doubt; see the notes after the results.", "structure": {"cell": {"a": 11.711, "b": 4.114, "c": 10.724, "beta": 109.65}, "sites": [["Rb", "2a", 0, 0, 0], ["Pd", "2a", 0.4827, 0, 0.321], ["Au", "2a", 0.4971, 0, 0.6462], ["Cl", "2a", 0.3362, 0, 0.1168], ["Cl", "2a", 0.3457, 0, 0.4397], ["Cl", "2a", 0.3563, 0, 0.7504], ["Cl", "2a", 0.6314, 0, 0.2306], ["Cl", "2a", 0.6326, 0, 0.5307], ["Cl", "2a", 0.6492, 0, 0.8481]], "relaxed_in": "r²SCAN+rVV10", "starting_structure": "a calculated one from the Alexandria database"}, "values": {"filled_shells": {"Rb 4p": {"electrons_per_atom": 6.0, "centre_eV": -9.23, "lower_mark_eV": -9.4, "upper_mark_eV": -9.2}, "Pd 4d": {"electrons_per_atom": 8.8, "centre_eV": -1.61, "lower_mark_eV": -4.5, "upper_mark_eV": -0.2}, "Au 5d": {"electrons_per_atom": 9.0, "centre_eV": -4.89, "lower_mark_eV": -6.7, "upper_mark_eV": -2.3}, "Cl 3p": {"electrons_per_atom": 5.4, "centre_eV": -2.74, "lower_mark_eV": -5.5, "upper_mark_eV": -0.8}}, "shares_within_0.3_eV_of_the_valence_band_top_percent": {"Pd 4d": 55, "Cl 3p": 42, "Au 5d": 1, "the rest": 3}, "shares_within_0.3_eV_of_the_conduction_band_bottom_percent": {"Cl 3p": 64, "Au 5d": 30, "Pd 4d": 1, "the rest": 4}, "shares_of_the_highest_filled_state_percent": {"Cl 3p": 54, "Pd 4d": 44, "Au 5d": 1, "the rest": 1}, "shares_of_the_lowest_empty_state_percent": {"Cl 3p": 63, "Au 5d": 30, "Pd 4d": 3, "the rest": 4}}, "ground_state": {"method": "r²SCAN+rVV10", "program": "our DFT code", "energy_above_hull_meV_per_atom": 69, "magnetic_order": "none"}, "notes_on_the_results": {"notes": ["The highest energy at which Rb 4p holds most of the states is −9.08 eV, and the next band begins 2.15 eV above that.", "The remaining notes are on the crystal's structure and ground state.", "The crystal's relaxation began in space group P1 with 9 atoms in the primitive cell, and ended within 0.03 Å of the higher symmetry of space group Cm.", "In our tests on compounds of Rh, Ir, Pd, Pt or Au with oxygen or a halogen, so narrow a gap in r²SCAN+rVV10 was typically 45 to 65% narrower than HSE06's, which may itself be too wide."]}, "run_times": {"this_property": ["Our DFT code, r²SCAN+rVV10 single point with density of states (9 atoms, 120 k-points, 900-point k-mesh for the density of states): 85 s on 16 vCPUs (Intel Xeon)."]}}